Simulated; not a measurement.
{"formula": "Ag6InGa2", "space_group": "P-1", "property": "orbital make-up of the electronic states", "method": {"name": "r²SCAN, with Löwdin's projections of the states", "program": "our DFT code", "known_error": "In our tests on 61 crystals, our DFT code and VASP agreed within 0.05 eV on a centre and 1 point on a share nine times in ten, but another choice of orbitals often changes a share by 10 to 60% of itself, and typically moves a centre by 0.1 eV, or by 0.3 for an early metal's d and 0.7 for a metal's p."}, "notes": ["Our DFT code projects the states on free atoms' orbitals, made orthogonal by Löwdin's method, and our own script averages over energy, so counts and shares are approximate.", "A shell's centre is the mean energy of the middle 80% of its filled states, over all its element's atoms, and its marks are the means around their 10% and 90% points. Its count includes its share of the bonds, so a formally empty shell has one too.", "Energies are from the Fermi level, and states are counted down to −12 eV, or −17 for In 5s, In 5p, Ga 4s and Ga 4p. A shell may have gaps between its marks, so its centre is a mean and needn't be a level. Weight in a distant band can pull a mark far out, and the centre too.", "Densities of states are of both spins, and are converged to about 5%, except beside narrow peaks and in dips. Those at the Fermi level are averaged over about 0.1 eV, so beside a steep edge they take in its tail.", "The rest of the states lies in shells that aren't named, such as most elements' outer s, or in no orbital, as between the atoms. Most metals' empty p shells aren't projected on, so their neighbours' counts and shares take in part of that weight.", "These states are calculated without spin–orbit coupling, which would split In 5p."], "structure": {"cell": {"a": 5.09, "b": 5.361, "c": 7.036, "alpha": 78.44, "beta": 67.92, "gamma": 65.06}, "sites": [["Ag", "2i", 0.0279, 0.2306, 0.5652], ["Ag", "2i", 0.2298, 0.3853, 0.0959], ["Ag", "2i", 0.3971, 0.6536, 0.6732], ["In", "1a", 0, 0, 0], ["Ga", "2i", 0.4886, 0.8841, 0.2748]], "relaxed_in": "r²SCAN", "starting_structure": "a calculated one from the Alexandria database"}, "values": {"filled_shells": {"Ag 4d": {"electrons_per_atom": 9.8, "centre_eV": -5.16, "lower_mark_eV": -6.3, "upper_mark_eV": -4.0}, "In 5s": {"electrons_per_atom": 1.2, "centre_eV": -5.84, "lower_mark_eV": -9.1, "upper_mark_eV": -1.2}, "In 5p": {"electrons_per_atom": 2.3, "centre_eV": -3.75, "lower_mark_eV": -7.8, "upper_mark_eV": -0.7}, "Ga 4s": {"electrons_per_atom": 1.4, "centre_eV": -6.47, "lower_mark_eV": -9.1, "upper_mark_eV": -1.3}, "Ga 4p": {"electrons_per_atom": 2.5, "centre_eV": -3.44, "lower_mark_eV": -7.0, "upper_mark_eV": -0.6}}, "states_at_the_fermi_level_per_eV_per_atom": 0.22, "mean_states_per_eV_per_atom_in_ranges_from_the_fermi_level": {"−1.5 to 0 eV": 0.29, "−0.3 to 0 eV": 0.23, "0 to 0.3 eV": 0.22, "0 to 1.5 eV": 0.26}, "shares_at_the_fermi_level_percent": {"Ga 4p": 35, "In 5p": 15, "Ag 4d": 12, "Ga 4s": 8, "In 5s": 4, "the rest": 26}, "states_at_the_fermi_level_per_eV_per_atom_of_its_element": {"Ag 4d": 0.041, "In 5s": 0.078, "In 5p": 0.31, "Ga 4s": 0.081, "Ga 4p": 0.35}}, "ground_state": {"method": "r²SCAN", "program": "our DFT code", "energy_above_hull_meV_per_atom": 43, "magnetic_order": "none"}, "notes_on_the_results": {"notes": ["Within 1.5 eV of the Fermi level the density of states, per eV and atom and averaged over about 0.1 eV, is highest (0.34) at −1.20 eV. Within 1.5 eV of the Fermi level it is lowest (0.21) at +0.10 eV."]}, "run_times": {"this_property": ["Our DFT code, r²SCAN single point with density of states (9 atoms, 384 k-points, 2,100-point k-mesh for the density of states): 36 s on 16 vCPUs (AMD EPYC)."]}}